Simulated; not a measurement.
{"formula": "V6Fe7", "space_group": "R-3m", "property": "orbital make-up of the electronic states", "method": {"name": "r²SCAN, with Löwdin's projections of the states", "program": "our DFT code", "known_error": "In our tests on 61 crystals, our DFT code and VASP agreed within 0.05 eV on a centre and 1 point on a share nine times in ten, but another choice of orbitals often changes a share by 10 to 60% of itself, and typically moves a centre by 0.1 eV, or by 0.3 for an early metal's d and 0.7 for a metal's p."}, "notes": ["Our DFT code projects the states on free atoms' orbitals, made orthogonal by Löwdin's method, and our own script averages over energy, so counts and shares are approximate.", "A shell's centre is the mean energy of the middle 80% of its filled states, over all its element's atoms, and its marks are the means around their 10% and 90% points. Its count includes its share of the bonds, so a formally empty shell has one too.", "Energies are from the Fermi level, and states are counted down to −12 eV, or −17 for V 3d. A shell may have gaps between its marks, so its centre is a mean and needn't be a level. Weight in a distant band can pull a mark far out, and the centre too.", "Densities of states are of both spins, and are converged to about 5%, except beside narrow peaks and in dips. Those at the Fermi level are averaged over about 0.1 eV, so beside a steep edge they take in its tail.", "The rest of the states lies in shells that aren't named, such as most elements' outer s, or in no orbital, as between the atoms. Most metals' empty p shells aren't projected on, so their neighbours' counts and shares take in part of that weight.", "The remaining notes are on the crystal's structure and ground state.", "r²SCAN puts the magnetic metals Cr, Fe and Co too low in energy beside many of their compounds, so one that has been made can seem unstable, most of all where that element is among its competing phases.", "r²SCAN can give a metal moments that are too large, or that the real one lacks, and can choose the wrong order.", "r²SCAN's large moments on V made several metals' volumes over 5% too large in our tests."], "values": {"filled_shells": {"V 3d": {"electrons_per_atom": 3.9, "centre_eV": -1.93, "lower_mark_eV": -4.0, "upper_mark_eV": -0.4}, "Fe 3d": {"electrons_per_atom": 6.8, "centre_eV": -2.69, "lower_mark_eV": -4.5, "upper_mark_eV": -1.0}}, "states_at_the_fermi_level_per_eV_per_atom": 0.86, "mean_states_per_eV_per_atom_in_ranges_from_the_fermi_level": {"−1.5 to 0 eV": 0.97, "−0.3 to 0 eV": 0.9, "0 to 0.3 eV": 1.11, "0 to 1.5 eV": 1.24}, "shares_at_the_fermi_level_percent": {"V 3d": 56, "Fe 3d": 34, "the rest": 10}, "states_at_the_fermi_level_per_eV_per_atom_of_its_element": {"V 3d": 1.04, "Fe 3d": 0.53}}, "structure": {"cell": {"a": 4.694, "c": 25.188}, "sites": [["V", "6c", 0, 0, 0.1675], ["V", "6c", 0, 0, 0.3516], ["V", "6c", 0, 0, 0.4557], ["Fe", "3a", 0, 0, 0], ["Fe", "18h", 0.1661, 0.8339, 0.7439]], "relaxed_in": "r²SCAN", "starting_structure": "a calculated one, made by putting other elements into a structure from the Materials Project or the Crystallography Open Database and relaxing it with the learned potential PET-OMat"}, "ground_state": {"method": "r²SCAN", "program": "our DFT code", "energy_above_hull_meV_per_atom": 126, "magnetic_order": "ferrimagnetic"}, "notes_on_the_results": {"notes": ["Within 1.5 eV of the Fermi level the density of states, per eV and atom and averaged over about 0.1 eV, is highest (1.57) at the lower end of that range. Within 1.5 eV of the Fermi level it is lowest (0.69) at −0.85 eV."]}, "run_times": {"this_property": ["Our DFT code, r²SCAN single point with density of states (13 atoms, 9×9×9 k-mesh, 16×16×16 k-mesh for the density of states, spin-polarised): 1.8 min on 16 vCPUs (AMD EPYC)."]}}